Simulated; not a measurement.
{"material": "amorphous In₄₉Sn₃₆Ga₁₅ oxide", "family": "amorphous oxide semiconductors", "design": {"base": "In", "second": "Sn", "second_percent": 36, "third": "Ga", "third_percent": 15, "fourth": null, "fourth_percent": 0}, "nominal_atomic_percent": {"Ga": 5.6, "In": 18.28, "O": 62.69, "Sn": 13.43}, "method": "One cell of this glass, which learned potentials quenched from the melt and DFT then relaxed. One cell's values scatter about the glass's. Springs kept the hot anions from pairing. So fast a quench leaves more disorder than a real glass has, and the composition may really crystallise or unmix. VASP then calculated the cells in r²SCAN+rVV10 at one k-point, without spin. A cell counts as relaxed if no force is over 0.15 eV/Å. A learned potential proposes how the ions follow a strain or a field, and directions in which it slides are pinned. That can leave one cell's modulus a fifth too high. The moduli are Voigt's averages, an upper bound. Neighbours are counted within 1.32 times the cation's usual distance to its three nearest anions, and their means are over the cations. The mean bond length averages each kind of bond's median. The formation energy is from the elements' crystals and molecules, whose runs had their own cutoff and k-meshes, with no correction. The electrons' responses are plain r²SCAN's. ε∞ is from our DFT code, by perturbation theory on a 3×3×3 mesh, with the cells as VASP had relaxed them. The ions' part of κ is VASP's, with Born charges from a finite field at one k-point. The spectrum is VASP's, of independent electrons on a 3×3×3 mesh, with the empty bands raised by HSE06's shift. Tauc's line is fitted where α is 30,000 to 200,000 per cm, and no gap is given where it ends well below the cells' lowest transitions. The index is at 633 nm, from our DFT code's ε∞, with that spectrum's dispersion.", "check_against_measurements": {"summary": "Against measurements on dense films and bulk glasses of oxides and oxynitrides, this method's mean error, and its root-mean-square error in a change, were: density 1% low and 5% (45 cases); Young's modulus 18% low and 21% (29 cases); index 1% high and 3% (34 cases); dielectric constant κ 3% low and 37% (76 cases); Tauc gap 13% low and 23% (31 cases, and 1 with no value). Over amorphous materials of all sorts, they were 1% high and 2% for 50 bond lengths, and 1% high and 13% for 53 coordination numbers. No formation energy or thermal conductivity was compared. Those cases had ε∞ from VASP's finite field at one k-point, so the index and κ with our DFT code's ε∞ haven't been compared with measurements.", "properties": {"density": {"bar": "met", "least_change_taken_as_resolved": "12%"}, "Young's modulus": {"bar": "missed, with an error in a change of 21% (23% among films), against a bar of 11% and 64% for predicting no change", "least_change_taken_as_resolved": "26%"}, "refractive index": {"bar": "missed, with an error in a change of 4.1% among films, against a bar of 3.5% and 19% for predicting no change", "least_change_taken_as_resolved": "7%"}, "dielectric constant κ": {"bar": "missed, with an error in a change of 37% (45% among films), against a bar of 15% and 90% for predicting no change", "least_change_taken_as_resolved": "57%"}, "mean bond length": {"bar": "missed, with an error in a change of 2.7% among films, against a bar of 2% and 22% for predicting no change", "least_change_taken_as_resolved": "4%"}, "mean coordination number": {"bar": "missed, with an error in a change of 13% (15% among films), against a bar of 10% and 69% for predicting no change", "least_change_taken_as_resolved": "17%"}}}, "atoms_in_the_cell": {"Ga": 6, "In": 18, "O": 64, "Sn": 14}, "density_g_per_cm3": 6.776, "mean_coordination": 5.605, "mean_bond_length_angstrom": 2.086, "formation_energy_ev_per_atom": -1.822, "static_dielectric_constant": 17.866, "refractive_index": 2.171, "electronic_dielectric_constant": 4.448, "hse06_gap_between_levels_at_gamma_ev": 2.384, "failures": ["It gave no elastic constants. They came out unstable, which this method's noise can cause."], "structure_from_the_learned_potential": {"cubic_cell_side_angstrom": 10.847, "positions_angstrom": {"Ga": [[6.07, 8.795, 10.227], [4.122, 0.204, 0.183], [1.687, 2.576, 1.005], [2.762, 5.527, 2.88], [6.044, 3.768, 6.256], [5.678, 6.744, 4.453]], "In": [[3.0, 2.824, 8.568], [9.71, 3.731, 10.61], [0.853, 3.67, 4.293], [1.167, 9.777, 2.076], [7.977, 6.085, 8.609], [8.601, 9.119, 3.167], [0.987, 0.529, 9.807], [10.021, 1.286, 2.597], [4.818, 3.523, 1.491], [10.734, 8.426, 8.042], [4.918, 0.614, 7.218], [3.387, 5.504, 6.269], [8.872, 6.087, 5.04], [0.882, 0.533, 6.309], [6.995, 6.004, 1.137], [3.68, 9.14, 5.109], [1.901, 5.976, 10.612], [6.556, 2.985, 9.228]], "O": [[7.798, 4.308, 5.463], [0.045, 8.276, 1.118], [1.999, 4.216, 7.103], [8.554, 7.405, 1.437], [10.62, 6.784, 6.344], [7.239, 10.07, 4.416], [1.811, 1.216, 8.037], [2.947, 1.594, 10.776], [9.109, 5.056, 3.132], [5.915, 7.965, 1.03], [1.045, 6.574, 8.745], [0.819, 9.326, 6.321], [4.272, 2.822, 6.607], [8.987, 9.366, 7.007], [1.523, 9.313, 9.199], [8.691, 10.326, 1.379], [0.673, 0.645, 1.034], [7.191, 1.389, 2.75], [3.595, 7.393, 10.305], [2.011, 9.028, 3.776], [0.688, 2.81, 10.23], [4.226, 1.776, 2.737], [3.532, 9.864, 7.078], [7.948, 4.838, 10.373], [3.193, 4.625, 9.555], [7.393, 7.357, 4.115], [8.119, 1.524, 9.625], [4.828, 1.736, 8.92], [8.881, 2.476, 1.281], [9.37, 7.511, 9.374], [2.803, 4.128, 1.519], [4.406, 6.551, 3.099], [10.392, 10.342, 3.503], [9.822, 1.225, 7.135], [6.322, 7.237, 9.274], [10.042, 10.252, 9.449], [0.96, 5.808, 3.559], [5.39, 8.111, 5.716], [1.812, 1.807, 4.97], [9.49, 4.34, 8.221], [7.59, 9.747, 9.955], [10.47, 4.197, 5.835], [3.892, 6.882, 7.81], [9.211, 2.331, 4.379], [4.642, 9.829, 9.622], [6.131, 2.493, 0.323], [6.031, 4.705, 8.169], [2.644, 7.213, 5.454], [3.053, 9.745, 1.057], [2.353, 6.897, 1.638], [2.96, 4.249, 4.339], [6.425, 4.527, 2.541], [5.257, 5.24, 0.306], [4.705, 9.277, 3.234], [5.724, 10.789, 1.113], [7.827, 6.905, 6.704], [5.276, 5.324, 5.545], [6.673, 10.377, 7.326], [0.615, 2.807, 2.488], [7.191, 2.464, 7.205], [5.92, 2.758, 4.626], [4.539, 0.421, 5.064], [10.009, 7.647, 3.838], [0.053, 5.332, 0.582]], "Sn": [[4.026, 8.072, 1.682], [0.859, 7.835, 4.915], [8.999, 2.908, 6.414], [0.338, 5.189, 7.516], [7.461, 1.03, 0.709], [7.64, 3.315, 3.517], [3.825, 2.366, 4.655], [9.261, 8.856, 0.005], [10.326, 6.416, 2.144], [5.653, 0.207, 3.293], [8.438, 0.016, 8.276], [3.269, 8.626, 8.647], [4.778, 5.902, 9.347], [7.227, 8.796, 6.092]]}}, "structure_relaxed_by_dft": {"cubic_cell_side_angstrom": 10.821, "positions_angstrom": {"Ga": [[6.049, 8.799, 10.197], [4.137, 0.26, 0.148], [1.668, 2.598, 0.999], [2.757, 5.543, 2.885], [6.043, 3.755, 6.258], [5.665, 6.729, 4.426]], "In": [[2.992, 2.819, 8.581], [9.661, 3.701, 10.566], [0.871, 3.655, 4.289], [1.173, 9.747, 2.047], [7.938, 6.064, 8.583], [8.583, 9.102, 3.179], [0.958, 0.535, 9.775], [10.012, 1.274, 2.602], [4.782, 3.509, 1.485], [10.691, 8.39, 8.009], [4.889, 0.607, 7.225], [3.389, 5.466, 6.26], [8.842, 6.072, 5.017], [0.911, 0.499, 6.29], [6.96, 5.988, 1.163], [3.669, 9.11, 5.092], [1.886, 5.965, 10.604], [6.55, 3.007, 9.241]], "O": [[7.792, 4.292, 5.463], [0.044, 8.247, 1.099], [1.997, 4.19, 7.109], [8.53, 7.374, 1.41], [10.608, 6.745, 6.32], [7.221, 10.042, 4.433], [1.833, 1.197, 8.02], [2.972, 1.673, 10.766], [9.076, 5.021, 3.114], [5.9, 7.938, 1.016], [1.013, 6.555, 8.744], [0.822, 9.269, 6.291], [4.265, 2.823, 6.608], [8.973, 9.367, 6.991], [1.496, 9.293, 9.17], [8.679, 10.293, 1.391], [0.678, 0.656, 1.024], [7.178, 1.368, 2.752], [3.586, 7.39, 10.288], [2.015, 9.006, 3.751], [0.679, 2.813, 10.18], [4.216, 1.761, 2.733], [3.499, 9.841, 7.05], [7.902, 4.812, 10.347], [3.177, 4.631, 9.539], [7.376, 7.312, 4.038], [8.143, 1.561, 9.628], [4.831, 1.729, 8.933], [8.853, 2.479, 1.306], [9.313, 7.495, 9.34], [2.777, 4.151, 1.519], [4.409, 6.529, 3.052], [10.388, 10.305, 3.502], [9.828, 1.22, 7.135], [6.292, 7.247, 9.215], [10.008, 10.227, 9.431], [0.945, 5.795, 3.555], [5.383, 8.093, 5.709], [1.826, 1.787, 4.951], [9.452, 4.316, 8.2], [7.568, 9.765, 9.941], [10.467, 4.155, 5.832], [3.847, 6.872, 7.786], [9.182, 2.294, 4.387], [4.622, 9.831, 9.565], [6.107, 2.463, 0.343], [6.015, 4.703, 8.137], [2.661, 7.151, 5.379], [3.06, 9.762, 1.031], [2.319, 6.921, 1.644], [2.966, 4.234, 4.332], [6.39, 4.504, 2.547], [5.254, 5.206, 0.282], [4.702, 9.248, 3.222], [5.725, 10.742, 1.099], [7.823, 6.907, 6.68], [5.276, 5.31, 5.528], [6.647, 10.355, 7.342], [0.598, 2.818, 2.484], [7.188, 2.439, 7.216], [5.919, 2.739, 4.622], [4.533, 0.412, 5.06], [9.98, 7.621, 3.82], [0.034, 5.3, 0.57]], "Sn": [[4.009, 8.075, 1.662], [0.87, 7.791, 4.877], [8.988, 2.887, 6.403], [0.336, 5.164, 7.507], [7.455, 1.014, 0.712], [7.633, 3.297, 3.501], [3.83, 2.356, 4.651], [9.232, 8.831, 0.005], [10.287, 6.388, 2.127], [5.639, 0.2, 3.29], [8.42, 0.048, 8.261], [3.242, 8.615, 8.626], [4.757, 5.904, 9.317], [7.206, 8.792, 6.111]]}}, "run_times": ["r²SCAN response to a field in our DFT code, 4 runs (99 to 102 atoms): 27 to 30 s each on one H100."]}